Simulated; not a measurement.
{"formula": "Si3N4", "space_group": "Fd-3m", "property": "relaxed structure and ground state", "method": {"name": "revPBE", "program": "dft", "in_general": "The crystal is relaxed with density functional theory in a plane-wave PAW code, using revPBE, a GGA functional, with spin. DFT starts from a learned potential's guess (PET-MAD or PET-OMat) where that lies near the starting structure, and from the starting structure too where the guess goes far. A few collinear magnetic orders are tried wherever a moment survives, and the relaxation keeps the starting symmetry unless such an order lowers it. All this is at 0 K, for perfectly ordered crystals, without zero-point energy, spin–orbit coupling, a Hubbard U or long-range dispersion forces."}, "structure": {"origin_choice": 2, "cell": {"a": 7.819}, "sites": [["Si", "8a", 0.125, 0.125, 0.125], ["Si", "16d", 0.5, 0.5, 0.5], ["N", "32e", 0.2575, 0.2575, 0.2575]], "relaxed_in": "revPBE", "starting_structure": "a calculated one from the Open Quantum Materials Database", "before_relaxation": {"space_group": "Fd-3m", "origin_choice": 2, "cell": {"a": 7.747}, "sites": [["Si", "8a", 0.125, 0.125, 0.125], ["Si", "16d", 0.5, 0.5, 0.5], ["N", "32e", 0.2574, 0.2574, 0.2574]]}}, "values": {"volume_Å3_per_atom": 8.54, "density_g_per_cm3": 3.9, "formation_energy_eV_per_atom": -0.747, "band_gap_eV": 3.35, "least_direct_gap_eV": 3.39, "magnetic_order": "none"}, "notes_on_the_results": {"notes": ["Relaxed Si₃N₄: space group Fd-3m, 14 atoms in the primitive cell, 8.54 Å³ per atom, 3.90 g/cm³", "Neighbours: Si1 has 4 N at 1.79 Å [SiN₄ tetrahedron]. Si2 has 6 N at 1.90 Å [SiN₆ octahedron, angles 86 to 94°]. N has 4 Si (1 at 1.79 and 3 at 1.90 Å). The shortest Si–Si distance is 2.76 Å.", "Formation energy: −0.747 eV per atom, from Si (space group Fd-3m) and N₂ molecules.", "Magnetism: no moments survive from a start with parallel spins.", "Band gap (revPBE): 3.35 eV, indirect, from a point near k = (0.33, 0.33, 0) to Γ. The least direct gap is 3.39 eV, at Γ. Here k is in the reciprocal axes of the conventional cell."]}, "run_times": {"this_calculation": ["revPBE single point, 2 runs (14 atoms): 3 s (5×5×5 k-mesh, spin-polarised) and 3 s (7×7×7 k-mesh) on 4 vCPUs (AMD EPYC).", "revPBE relaxation (14 atoms, 5×5×5 k-mesh, 5 steps): 7 s on 4 vCPUs (AMD EPYC).", "revPBE single point with band energies, 2 runs (14 atoms, 4×4×4 k-mesh): 4 s (bands at 11 k-points) and 7 s (bands at 33 k-points) on 4 vCPUs (AMD EPYC).", "Together these used 96 vCPU-seconds."]}}